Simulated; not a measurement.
{"formula": "Ni3Cu", "space_group": "P-6m2", "property": "relaxed structure and formation energy", "method": {"name": "r²SCAN", "program": "dft", "known_error": "On magnetic metals in our tests, it missed measured formation enthalpies by 0.08 eV per atom and volumes by 2% on average. Its competing phases and elements may have used one too. Put on one zero, their energies agreed within 0.13 meV per atom in nine of ten, but about one magnetic run in fifty ended in another state."}, "notes": ["A learned potential took the relaxation's first steps, and DFT finished it. No distortion of lower symmetry was looked for, except any that an order of spins or orbitals brings, so the crystal may be unstable against one.", "The hull is built from a list of measured and predicted phases of these elements, in the same method. Most of those were relaxed by a learned potential and then loosely by DFT, which in a few left the potential's cell as it was.", "In our tests the cohesive energies of 22 transition metals missed by 0.4 eV per atom on average, and a compound carries its elements' errors in proportion.", "The states at the Fermi level are averaged over about 0.1 eV.", "A label such as Ni1 counts that element's sites, in the structure's order.", "The formation energy is relative to ferromagnetic fcc Ni and fcc Cu.", "r²SCAN can give a metal moments that are too large, or that the real one lacks, and can choose the wrong order."], "caution": "Some of these results are doubtful; see the notes after them.", "structure": {"cell": {"a": 2.468, "c": 8.165}, "sites": [["Ni", "1a", 0, 0, 0], ["Ni", "2h", "1/3", "2/3", 0.2452], ["Cu", "1b", 0, 0, 0.5]], "relaxed_in": "r²SCAN", "before_relaxation": {"source": "a calculated one from the Alexandria database", "space_group": "P-6m2", "cell": {"a": 2.496, "c": 8.248}, "sites": [["Ni", "1a", 0, 0, 0], ["Ni", "2h", "1/3", "2/3", 0.2456], ["Cu", "1b", 0, 0, 0.5]]}}, "values": {"formation_energy_eV_per_atom": 0.048, "energy_above_hull_meV_per_atom": 48, "cohesive_energy_eV_per_atom": 4.41, "band_gap_eV": 0.0, "states_at_fermi_level_per_eV_per_atom": 0.79, "unenhanced_sommerfeld_coefficient_mJ_per_K2_per_mol_of_atoms": 1.86, "density_g_per_cm3": 9.24, "volume_Å3_per_atom": 10.77, "magnetic_order": "antiferromagnetic", "kind_of_order_is_decided_in_this_method": false, "net_moment_μB_per_formula_unit": 0.0, "dimensions_of_bonding": 3, "is_polar": false, "nearest_neighbours_Å": {"Ni–Ni": 2.46, "Cu–Cu": 2.47}, "neighbours": {"Ni1": "12 Ni (6 at 2.46 and 6 at 2.47 Å) [anticuboctahedron]", "Ni2": "9 Ni (3 at 2.46 and 6 at 2.47 Å) and 3 Cu at 2.52 Å [anticuboctahedron]", "Cu": "6 Cu at 2.47 Å and 6 Ni at 2.52 Å [anticuboctahedron]"}, "lowest_mixture_of_other_formulas": [{"formula": "Ni", "share_of_atoms": 0.75}, {"formula": "Cu", "share_of_atoms": 0.25}], "energy_above_that_mixture_meV_per_atom": 48}, "notes_on_the_results": {"notes": ["Another structure of this formula, one from Alexandria in space group R-3m, lies 22 meV per atom below the crystal. That structure has a formation energy of 0.026 eV per atom and 10.7 Å³ per atom, and is listed with 4 atoms in its primitive cell. On its own mesh of k-points, that structure's gap is zero in r²SCAN.", "The magnetic order is undecided, since the lowest states are too close to rank with confidence."]}, "run_times": {"relaxation_and_ground_state": ["The learned potential PET-OMat, first guess at the structure, which DFT may not use (4 atoms): 7 s on 4 vCPUs (Intel Xeon).", "r²SCAN single point, 6 runs: from 8 s (4 atoms, 1,280 k-points, light settings) to 22 s (8 atoms, 768 k-points, spin-polarised, light settings) on 4 vCPUs (AMD EPYC), summing to 84 s.", "r²SCAN single point (8 atoms, 2,916 k-points, spin-polarised): 32 s on 16 vCPUs (AMD EPYC).", "r²SCAN relaxation (4 atoms, 1,125 k-points, spin-polarised, 5 steps): 21 s on 4 vCPUs (AMD EPYC).", "r²SCAN relaxation, 2 runs (spin-polarised, 5 steps): 24 s (4 atoms, 5,832 k-points) and 40 s (8 atoms, 2,916 k-points) on 16 vCPUs (AMD EPYC).", "r²SCAN single point, 5 runs (spin-polarised, light settings): from 30 s (4 atoms, 1,280 k-points) to 4.2 min (8 atoms, 640 k-points) on 4 vCPUs (AMD EPYC), summing to 8.5 min.", "r²SCAN single point, 3 runs (spin-polarised, light settings): from 30 s to 2.0 min (both of those: 8 atoms, 972 k-points) on 16 vCPUs (AMD EPYC), summing to 3.5 min.", "r²SCAN single point with band energies (8 atoms, 2,916 k-points, bands at 216 k-points, spin-polarised): 44 s on 16 vCPUs (AMD EPYC).", "Together these used 2.2 vCPU-hours."]}}